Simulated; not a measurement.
{"formula": "LaMnCrO6", "space_group": "P-31c", "property": "orbital make-up of the electronic states", "method": {"name": "r²SCAN+U (U = 1.7 eV on Mn and 1 eV on Cr), with Löwdin's projections of the states", "program": "our DFT code", "known_error": "In our tests on eleven compounds of Cr to Ni, VASP's U, which acts on other orbitals than our DFT code's, gave the d states 1 to 9 points more of the valence edge, in one made the lowest empty state another band's, and moved the d states' centre up by up to 0.4 eV and the anion's p down by up to 0.6 in the five where those were compared, while another choice of orbitals often changes a share by 10 to 60% of itself."}, "notes": ["Our DFT code projects the states on free atoms' orbitals, made orthogonal by Löwdin's method, and our own script averages over energy, so counts and shares are approximate.", "A shell's centre is the mean energy of the middle 80% of its filled states, over all its element's atoms, and its marks are the means around their 10% and 90% points. Its count includes its share of the bonds, so a formally empty shell has one too.", "What a shell has below the lowest energy that is counted, as in the 2s bands of N, O and F, is left out, so its count can be short.", "Energies are from the valence-band top, and states are counted down to −12 eV. A shell may have gaps between its marks, so its centre is a mean and needn't be a level. Weight in a distant band can pull a mark far out, and the centre too.", "The U lowers the filled states of the shell that it acts on and raises the empty ones, so these figures depend on its size.", "The shares of the highest filled and the lowest empty state are means over any states that are degenerate with them. Those within 0.3 eV can differ, since a flatter band nearby can outweigh that state.", "The rest of the states lies in shells that aren't named, such as most elements' outer s, or in no orbital, as between the atoms. Most metals' empty p shells aren't projected on, so their neighbours' counts and shares take in part of that weight.", "The d shell of La is wide enough to take in part of the neighbours' states, so its weight in the filled states can be too high.", "The f shell of La is empty in the free atom, so its count is mixed in from other states, and its weight in the filled states depends much on the projection.", "The remaining notes are on the crystal's structure and ground state.", "In our tests on oxides, the gap in r²SCAN with a U missed measured ones by 0.5 eV on average, and was about as often too wide as too narrow.", "r²SCAN+U can choose the wrong magnetic order, or give one to a crystal that really has none."], "caution": "The crystal's structure or ground state is in some doubt; see the notes after the results.", "values": {"filled_shells": {"La 5d": {"electrons_per_atom": 1.0, "centre_eV": -3.42, "lower_mark_eV": -5.4, "upper_mark_eV": -1.3}, "La 4f": {"electrons_per_atom": 0.2, "centre_eV": -2.31, "lower_mark_eV": -4.6, "upper_mark_eV": -0.8}, "Mn 3d": {"electrons_per_atom": 4.8, "centre_eV": -4.09, "lower_mark_eV": -5.9, "upper_mark_eV": -1.4}, "Cr 3d": {"electrons_per_atom": 3.8, "centre_eV": -3.8, "lower_mark_eV": -5.5, "upper_mark_eV": -0.8}, "O 2p": {"electrons_per_atom": 4.8, "centre_eV": -2.92, "lower_mark_eV": -5.2, "upper_mark_eV": -1.1}}, "shares_within_0.3_eV_of_the_valence_band_top_percent": {"O 2p": 54, "Cr 3d": 37, "Mn 3d": 3, "La 5d": 2, "La 4f": 1, "the rest": 4}, "shares_within_0.3_eV_of_the_conduction_band_bottom_percent": {"Cr 3d": 53, "O 2p": 38, "La 5d": 2, "Mn 3d": 2, "La 4f": 1, "the rest": 5}, "shares_of_the_highest_filled_state_percent": {"O 2p": 59, "Cr 3d": 33, "Mn 3d": 3, "La 5d": 1, "La 4f": 1, "the rest": 3}, "shares_of_the_lowest_empty_state_percent": {"Cr 3d": 59, "O 2p": 32, "La 5d": 5, "the rest": 3}, "other_spins_edge_below_the_valence_band_top_eV": 0.85, "other_spins_edge_above_the_conduction_band_bottom_eV": 1.29, "top_and_bottom_have_opposite_spins": false}, "structure": {"cell": {"a": 4.962, "c": 10.302}, "sites": [["La", "2b", 0, 0, 0], ["Mn", "2c", "1/3", "2/3", 0.25], ["Cr", "2d", "2/3", "1/3", 0.25], ["O", "12i", 0.0031, 0.3865, 0.6477]], "relaxed_in": "r²SCAN+U (U = 1.7 eV on Mn and 1 eV on Cr)", "starting_structure": "a calculated one from the Open Quantum Materials Database"}, "ground_state": {"method": "r²SCAN+U", "program": "our DFT code", "energy_above_hull_meV_per_atom": 67, "magnetic_order": "ferromagnetic"}, "notes_on_the_results": {"notes": ["The remaining notes are on the crystal's structure and ground state.", "The electrons with a U may settle in several states, and this is the lowest that a search found in this cell."]}, "run_times": {"this_property": ["Our DFT code, r²SCAN+U single point with density of states (18 atoms, 147 k-points, 1,014-point k-mesh for the density of states, spin-polarised): 44 s on 16 vCPUs (AMD EPYC)."]}}